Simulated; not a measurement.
{"formula": "Ba3Bi4", "space_group": "Fdd2", "property": "refractive index and optical absorption", "method": {"name": "r²SCAN+rVV10 by independent particles, moved to HSE06's gap, without excitons, local fields, phonons or spin–orbit coupling", "program": "dft", "known_error": "In our test on PbTe, whose gap spin–orbit coupling nearly closes, this method falsely made it a solar cell of 28% efficiency."}, "notes": ["The onsets share the error of HSE06's gap. In our tests on 56 compounds of Tl, Pb or Bi, HSE06 without spin–orbit coupling missed the measured gap by 0.5 eV on average, and was usually too wide.", "The remaining notes are on the crystal's structure and ground state.", "Without spin–orbit coupling, the gap in r²SCAN+rVV10 of a compound of Pb, Bi or Po can be far wider than the real one, as it is in PbTe and Bi₂Te₃.", "With spin–orbit coupling a gap in r²SCAN+rVV10 is usually too narrow, so it needn't be nearer the real one than the gap without."], "caution": "Some of these results are doubtful; see the notes after them.", "values": {"refractive_index_at_long_wavelengths": 3.83, "electronic_permittivity": 14.7, "refractive_index_at_589_nm": 3.31, "refractive_index_at_589_nm_by_polarisation": {"along a": 3.09, "along b": 3.52, "along c": 3.36}, "birefringence_at_long_wavelengths": 0.659, "birefringence_at_589_nm": 0.433, "abbe_number": null, "onset_of_direct_absorption_at_1_per_μm_eV": 0.68, "onset_above_band_gap_eV": 0.2, "onset_of_direct_absorption_at_10_per_μm_eV": 1.05, "direct_absorption_at_589_nm_per_μm": 27, "efficiency_of_an_ideal_solar_cell_0.5_μm_thick_by_direct_absorption_percent": 12.1}, "structure": {"cell": {"a": 16.845, "b": 20.447, "c": 6.748}, "sites": [["Ba", "8a", 0, 0, 0], ["Ba", "16b", 0.0069, 0.1648, 0.4513], ["Bi", "16b", 0.0788, 0.3314, 0.4552], ["Bi", "16b", 0.0916, 0.4931, 0.0064]], "relaxed_in": "r²SCAN+rVV10", "starting_structure": "a guess, made by putting other elements into another crystal's structure, and relaxing or resizing it with learned potentials"}, "ground_state": {"method": "r²SCAN+rVV10", "program": "dft", "energy_above_hull_meV_per_atom": 21, "magnetic_order": "none"}, "notes_on_the_results": {"notes": ["Spin–orbit coupling takes much of HSE06's gap, so this spectrum, which lacks it, may be far from the real one.", "Every transition is moved up by 0.18 eV, which makes the least direct gap 0.62 eV, as in HSE06. The band gap in HSE06 is 0.48 eV, and without phonons nothing is absorbed between the two.", "The transition across r²SCAN+rVV10's least direct gap, at Γ, is allowed: its Kane energy 2|p|²/m is 1.31 eV, as a mean over polarisations (1.7 along a, 1.5 along b and 0.75 along c). That is summed over the 3 transitions within about 0.03 eV of the lowest.", "The polarisations' onsets lie close together: their spread, from where one reaches 1 per μm to where all do, is 0.07 eV.", "Up to 8 eV, the mean ε₂, smoothed, has peaks of 13 at 1.7 eV and 12 at 3.3 eV.", "Light of 589 nm lies above the direct gap, so the index there is the real part of a complex one, which we haven't tested and which can change fast with the wavelength. The mean index doesn't rise from 656 nm to 486, where it is 3.20 and 3.11, so it has no Abbe number.", "Sunlight (AM1.5G) offers 66.8 mA/cm² above the band gap of 0.48 eV, of which a film 500 nm thick on a mirror, with no reflection at its front, absorbs 59.3 by direct transitions. With only the radiative loss of a perfect absorber with that gap, a film's efficiency would be 12.1%.", "Spin–orbit coupling, which is left out, narrows the least direct gap by 0.31 eV, and may move the onsets by as much. A solar cell's efficiency could be far from this one.", "Spin–orbit coupling may invert these bands, which would make this spectrum's edge false.", "The remaining notes are on the crystal's structure and ground state.", "Another structure of this formula, one from Alexandria in space group Cmcm, lies 7 meV per atom below the crystal."]}, "run_times": {"this_property": ["HSE06 single point with band energies, 2 runs (14 atoms, 24 k-points): 2.9 min (bands at 2 k-points) and 3.9 min (bands at 4 k-points) on 32 vCPUs.", "r²SCAN+rVV10 single point with independent-particle optics, 2 runs (14 atoms, 81 k-points): 63 s (1 k-point for the optics, 50 empty bands) and 15 min (127 empty bands) on 16 vCPUs (AMD EPYC).", "Together these used 7.9 vCPU-hours."]}}